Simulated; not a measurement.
{"formula": "LiGaO2", "space_group": "Pna2_1", "property": "the electronic permittivity and Born charges in a chosen functional, on the same structure", "method": {"name": "the electrons' response, starting from the crystal as relaxed in r²SCAN", "program": "our DFT code", "settings": {"functional": "hse06"}, "run_in": "HSE06", "by_quantity": ["birefringence: HSE06, on the structure from r²SCAN, of the electrons alone, at long wavelengths; in size", "electronic permittivity: HSE06, on the structure from r²SCAN", "refractive index: HSE06, on the structure from r²SCAN, of the electrons alone, at long wavelengths"], "in_general": "Perturbation theory in the chosen functional, with no U, gives the electrons' response to a uniform field, with local fields and exchange and correlation. The structure and magnetic order stay the ground state's, so a difference between functionals is the electrons' alone. Against about 20 crystals' measurements, the mean permittivity in PBEsol was typically 10% high, in r²SCAN 4% high and in HSE06 2% off, more at narrow gaps. Our DFT code, or in a repeat VASP, gives the permittivity and the Born charges, and our own scripts impose the crystal's symmetry and the charges' sum rule, and take square roots for the indices."}, "caution": "Some of these results are doubtful; see the notes after them.", "values": {"electronic_permittivity_in_HSE06": 2.99, "refractive_index_in_HSE06": 1.728, "birefringence_in_HSE06": 0.028}, "structure": {"cell": {"a": 5.394, "b": 6.35, "c": 5.007}, "sites": [["Li", "4a", 0.0821, 0.1243, 0], ["Ga", "4a", 0.0828, 0.6261, -0.0042], ["O", "4a", 0.07, 0.6133, 0.6258], ["O", "4a", 0.0911, 0.1374, 0.6053]], "relaxed_in": "r²SCAN", "starting_structure": "a measured one from the Crystallography Open Database"}, "notes_on_the_results": {"notes": ["Our DFT code calculated the response to a field by perturbation theory in HSE06, on the structure from r²SCAN. The field's k-mesh was a little too coarse. So the response is corrected by two thirds of the change that r²SCAN shows from that mesh to a converged one, since HSE06's electronic permittivity changed by about that share in our tests. Uncorrected, its mean is 2.98.", "Electronic permittivity ε∞, with the ions held: 3.02 along a, 2.92 along b and 3.02 along c, with a mean of 2.99. Well below the gap and above the vibrations, the mean gives a refractive index of 1.728, and the birefringence is 0.028.", "Born charges in e, as means over directions: Li +1.03, Ga +2.68, O1 −1.85 (principal values −2.42, −1.69 and −1.46), O2 −1.86 (principal values −2.40, −1.70 and −1.48)."], "on_the_method": {"caveats": ["Our DFT code calculated the response to a field by perturbation theory in HSE06, on the structure from r²SCAN. The field's k-mesh was a little too coarse. So the response is corrected by two thirds of the change that r²SCAN shows from that mesh to a converged one, since HSE06's electronic permittivity changed by about that share in our tests."]}}, "run_times": {"this_calculation": ["Our DFT code, HSE06 single point (16 atoms, 3×3×3 k-mesh): 15 s on 16 vCPUs (AMD EPYC).", "Our DFT code, HSE06 DFPT permittivity and Born charges with their ground state (16 atoms, 3×3×3 k-mesh): 4.5 min on 16 vCPUs (AMD EPYC).", "Our DFT code, r²SCAN DFPT permittivity and Born charges with their ground state (16 atoms, 3×3×3 k-mesh): 51 s on 4 vCPUs (AMD EPYC).", "Our DFT code, r²SCAN DFPT permittivity and Born charges with their ground state (16 atoms, 54 k-points, 96-point k-mesh for the field's response in a reduced basis): 65 s on 16 vCPUs (AMD EPYC).", "Together these used 96 vCPU-minutes."]}}